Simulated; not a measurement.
{"formula": "KGd(CO3)2", "space_group": "C2/c", "property": "Bader charges", "method": {"name": "r²SCAN, with Bader's analysis of the density", "program": "our DFT code", "known_error": "In our tests on over 100 crystals, our DFT code's and VASP's mean charges of an element differed by 0.01 e in the median, and by about 0.3 e at most, in perchlorates, where our DFT code's match a calculation with all the electrons."}, "notes": ["A Bader charge is not an oxidation state: in a salt it's usually smaller, and in an alloy it also counts how the atoms share the space.", "Our own script averages the atoms' charges, and gives any maximum of the density on a bond between two like atoms of a non-metal or metalloid to those atoms.", "The remaining notes are on the crystal's structure and ground state.", "The gap in r²SCAN is typically 20 to 30% too narrow, by our tests.", "r²SCAN can choose the wrong magnetic order, or give one to a crystal that really has none."], "caution": "The crystal's structure or ground state is in some doubt; see the notes after the results.", "values": {"mean_charges_e": {"K": 0.89, "Gd": 2.29, "C": 2.37, "O": -1.32}, "mean_basin_volumes_Å3": {"K": 19.4, "Gd": 14.2, "C": 3.2, "O": 15.6}}, "structure": {"cell": {"a": 8.458, "b": 9.683, "c": 6.962, "beta": 110.51}, "sites": [["K", "4e", 0, 0.1261, 0.25], ["Gd", "4e", 0, 0.5967, 0.25], ["C", "8f", 0.233, 0.3777, 0.2598], ["O", "8f", 0.0879, 0.3834, 0.1094], ["O", "8f", 0.173, 0.2277, 0.7151], ["O", "8f", 0.229, 0.0192, 0.6171]], "relaxed_in": "r²SCAN", "starting_structure": "a calculated one from the Materials Project"}, "ground_state": {"method": "r²SCAN", "program": "our DFT code", "energy_above_hull_meV_per_atom": 0, "magnetic_order": "antiferromagnetic", "kind_of_order_is_decided_in_this_method": false}, "notes_on_the_results": {"notes": ["The remaining notes are on the crystal's structure and ground state.", "The magnetic order is undecided, since the lowest states are too close to rank with confidence."]}, "run_times": {"this_property": ["Our DFT code, r²SCAN single point with Bader charges (20 atoms, 160 k-points, spin-polarised): 45 s on 16 vCPUs (AMD EPYC)."]}}